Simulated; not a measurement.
{"material": "amorphous SiO₂/largely crystalline HfO₂ with an oxide layer of 50% Bi and 50% Zr", "family": "dipole layers between amorphous silica and largely crystalline hafnia", "design": {"dopant": "Bi", "codopant": "Zr", "share": 50}, "added_cations_1e14_per_cm2": {"Bi": 3.63, "Zr": 3.63}, "method": "Learned potentials made this structure. NEP89 quenched the two films, and PET-MAD relaxed them, and then, with every mass set to 25 u, melted the middle of the stack at 5000 K, held it at 3200 K for 4.5 ps, cooled it to 1400 K in 9 ps and then to 100 K, and relaxed it. r²SCAN at 500 eV (PAW, Γ point, dipole correction) then relaxed it for up to 12 steps, towards 0.12 eV/Å. Atoms tagged 0 stayed where the potentials put them, and those tagged 2 moved as one body. The undoped stacks' and crystalline oxides' values were calculated beforehand in the DFT code, with the same PAW files. A threshold shift is the vacuum step of a blank, which is the same stack with a layer of HfO₂, less this stack's.", "check_against_measurements": "This method missed its check: for six elements, differences between mean shifts were 0.32 V off, where 0.25 was allowed and predicting no change gives 0.44. That supports a large change's direction, and not its size. The other quantities are unchecked. No measured shift was compared for Bi. No measured shift was compared for Zr.", "limits": "There is no silicon channel, gate metal or fixed charge, and the layer was put at the interface by hand. The potentials have no explicit long-range electrostatics. PET-MAD's energies favour large dipoles more than r²SCAN's do, so it probably exaggerates differences between layers. The slab's free faces can set its gap. The melt's height is fixed by an assumed volume for each oxide, which the added thickness mostly repeats.", "note": "This is one small glass. Its step scatters from glass to glass by 0.6 to 1.2 V, depending on the layer, so only the mean of many is a prediction. A state's shares are as the DFT code divides it among the atoms, and another division would give other shares.", "zero_of_the_shifts": "The blank only adds HfO₂ to HfO₂, which should shift nothing, yet its vacuum step lies 0.26 ± 0.05 V from that of the stack with no layer, for an unknown cause. So the zero of these shifts is unsure by about that much, and those from the blank were mostly more negative than the measured ones.", "threshold_shift_of_all_cells_V": {"mean": -0.333, "standard_error": 0.068, "cells": 127, "mean_from_the_stack_with_no_layer": -0.069}, "r2SCAN": {"vacuum_step_hafnia_less_silica_eV": -2.149, "slab_gap_eV": 3.511, "highest_filled_state_shares": {"O": 0.85, "Si": 0.03, "Hf": 0.01, "Zr": 0.0, "Bi": 0.11}, "lowest_empty_state_shares": {"O": 0.39, "Si": 0.01, "Hf": 0.06, "Zr": 0.14, "Bi": 0.4}, "threshold_shift_V": 1.181, "largest_force_left_eV_per_angstrom": 0.119, "dopants": {"Bi": {"effective_coordination_number": 4.3, "oxygen_bond_angstrom": 2.218, "share_of_its_oxygens_on_Si": 0.24, "share_of_its_oxygens_on_Hf": 0.82}, "Zr": {"effective_coordination_number": 5.16, "oxygen_bond_angstrom": 2.074, "share_of_its_oxygens_on_Si": 0.4, "share_of_its_oxygens_on_Hf": 0.65}}, "Si_O_Si_bridges": 39, "oxygens_on_one_Si": 18, "O_O_bonds": 0}, "structure_from_the_learned_potentials": {"cell_angstrom": [10.5, 10.5, 30.0], "elements": "O O O Si O O Si O O Si Si Si O O Si Si O Si O Si O Si Si Si O O Si O Si O O O Si Si O O Si O O Si O O Si O O O O O O O O O O Si O Si Si O O Si O O O O O O O O Si O O O O Hf Hf O O O O O O O O Hf Hf O O Hf O O O Hf O O O O Hf Hf O O O O Hf O Hf O O O Hf O Hf Hf O O O O O Hf Hf Hf O O O Hf Hf O O Hf O Hf O O O Hf O Hf O O O O Hf O Hf O O O O O O Zr Bi Zr Bi Zr Zr Bi O O O O Bi O O O O O", "tags": "0110111100111100010000100000110111010111101111010000110011100111100010102121122122212112121111111122221112222122121112211221221112222211211222111111111111111111111111", "positions_angstrom": [[9.99, 1.163, 5.624], [6.994, 1.199, 11.246], [3.522, 1.472, 15.05], [6.334, 0.602, 7.414], [10.334, 8.466, 9.576], [6.851, 5.391, 13.056], [8.422, 1.857, 15.718], [0.248, 9.446, 11.944], [8.33, 4.993, 8.116], [7.31, 4.896, 9.38], [0.187, 2.034, 9.625], [4.626, 8.463, 10.236], [8.294, 9.449, 10.834], [9.849, 3.23, 10.326], [10.016, 8.405, 8.004], [2.273, 7.023, 7.234], [2.165, 5.665, 6.336], [7.667, 5.29, 11.689], [5.89, 4.426, 8.7], [10.462, 2.546, 6.413], [2.137, 4.033, 8.405], [7.879, 7.685, 6.19], [3.482, 6.157, 11.813], [8.198, 4.75, 6.5], [9.816, 9.944, 7.504], [5.176, 10.099, 6.862], [4.969, 8.501, 7.084], [7.59, 0.715, 6.395], [3.596, 3.917, 13.838], [2.233, 7.092, 12.227], [8.616, 7.689, 7.628], [7.4, 3.954, 10.742], [10.392, 4.494, 11.201], [9.865, 9.629, 10.62], [2.608, 6.528, 8.759], [9.265, 5.309, 12.015], [9.007, 10.452, 6.178], [0.967, 3.93, 12.265], [3.125, 4.988, 10.738], [7.004, 10.332, 10.42], [3.361, 2.907, 12.564], [3.49, 7.952, 6.639], [8.353, 9.739, 17.083], [7.377, 6.252, 10.342], [10.101, 0.594, 9.979], [3.942, 5.369, 13.155], [8.546, 9.016, 5.427], [9.446, 8.574, 17.045], [6.987, 0.029, 8.779], [0.841, 7.789, 7.283], [8.214, 6.169, 5.657], [1.482, 3.083, 6.052], [4.858, 7.277, 14.92], [3.22, 10.398, 15.165], [6.249, 7.796, 6.346], [5.566, 3.624, 7.301], [2.112, 5.211, 9.515], [1.937, 2.466, 17.122], [1.637, 2.09, 10.493], [2.477, 4.132, 6.82], [10.492, 2.224, 7.996], [7.397, 7.222, 18.98], [5.741, 9.43, 10.856], [3.2, 9.207, 10.5], [9.962, 2.356, 15.732], [5.664, 2.043, 7.614], [4.088, 3.887, 6.673], [4.992, 8.235, 8.672], [1.815, 2.54, 12.076], [6.736, 4.058, 6.253], [0.629, 5.44, 10.107], [9.41, 3.754, 6.07], [3.628, 0.381, 22.559], [1.564, 2.173, 19.073], [2.216, 5.638, 23.044], [2.695, 3.974, 18.982], [4.967, 9.073, 20.666], [8.836, 2.139, 24.524], [8.838, 9.135, 24.525], [2.512, 5.622, 20.927], [1.101, 0.388, 22.759], [6.352, 3.89, 22.759], [0.779, 9.139, 24.571], [6.18, 5.609, 18.438], [10.132, 0.388, 24.151], [7.525, 4.154, 19.063], [5.648, 0.438, 19.028], [2.217, 9.138, 23.045], [5.167, 2.278, 20.655], [8.837, 5.64, 24.526], [7.765, 5.646, 21.033], [8.961, 4.059, 20.472], [8.077, 2.06, 20.622], [8.232, 10.357, 18.61], [7.644, 9.119, 20.863], [5.105, 3.58, 18.328], [3.741, 7.387, 20.42], [9.032, 0.157, 20.47], [8.88, 7.382, 22.567], [3.587, 9.136, 24.517], [8.88, 0.384, 22.568], [0.778, 2.139, 24.572], [6.056, 8.9, 15.139], [6.807, 9.174, 17.029], [1.168, 5.487, 19.19], [6.353, 0.39, 22.759], [3.627, 3.885, 22.561], [1.099, 3.888, 22.756], [4.88, 7.388, 24.146], [9.922, 6.399, 18.479], [7.468, 9.139, 23.052], [2.215, 2.139, 23.044], [4.853, 7.685, 18.525], [6.026, 2.138, 24.572], [10.302, 5.685, 20.777], [7.707, 2.315, 14.355], [0.09, 3.609, 19.314], [4.88, 0.387, 24.145], [10.132, 3.888, 24.15], [1.329, 1.864, 15.188], [2.551, 2.199, 20.908], [1.102, 7.387, 22.758], [6.353, 7.39, 22.761], [4.014, 3.912, 20.501], [4.88, 3.888, 24.145], [6.027, 5.638, 24.573], [0.179, 0.817, 19.588], [6.345, 9.024, 19.158], [4.817, 3.933, 14.946], [7.467, 2.139, 23.051], [3.585, 2.136, 24.515], [3.587, 5.639, 24.516], [0.78, 5.637, 24.571], [10.132, 7.387, 24.15], [3.209, 9.633, 13.716], [8.97, 7.18, 20.334], [3.629, 7.384, 22.56], [2.28, 7.266, 18.99], [2.452, 9.148, 20.854], [8.877, 3.886, 22.568], [7.467, 5.639, 23.053], [6.026, 9.14, 24.572], [4.096, 0.482, 20.478], [5.01, 5.663, 20.198], [1.666, 10.43, 15.719], [7.455, 7.425, 14.989], [1.27, 1.492, 13.166], [2.842, 0.524, 18.939], [1.98, 5.444, 17.104], [6.106, 5.727, 14.91], [9.197, 6.572, 16.365], [2.155, 9.052, 12.165], [6.124, 1.669, 13.1], [3.31, 3.985, 16.816], [6.59, 2.282, 18.8], [3.413, 7.387, 16.806], [4.28, 9.568, 16.096], [8.535, 0.205, 15.826], [10.141, 8.877, 20.373], [7.533, 2.2, 17.061], [1.263, 9.342, 19.017], [4.697, 5.653, 16.936], [4.624, 7.093, 11.139], [6.272, 10.245, 13.818], [7.286, 5.502, 16.652], [2.322, 3.81, 14.862]]}, "structure_after_r2SCAN": {"cell_angstrom": [10.5, 10.5, 30.0], "elements": "O O O Si O O Si O O Si Si Si O O Si Si O Si O Si O Si Si Si O O Si O Si O O O Si Si O O Si O O Si O O Si O O O O O O O O O O Si O Si Si O O Si O O O O O O O O Si O O O O Hf Hf O O O O O O O O Hf Hf O O Hf O O O Hf O O O O Hf Hf O O O O Hf O Hf O O O Hf O Hf Hf O O O O O Hf Hf Hf O O O Hf Hf O O Hf O Hf O O O Hf O Hf O O O O Hf O Hf O O O O O O Zr Bi Zr Bi Zr Zr Bi O O O O Bi O O O O O", "tags": "0110111100111100010000100000110111010111101111010000110011100111100010102121122122212112121111111122221112222122121112211221221112222211211222111111111111111111111111", "positions_angstrom": [[9.99, 1.163, 5.624], [7.123, 1.173, 11.209], [3.878, 1.228, 14.887], [6.334, 0.602, 7.414], [10.335, 8.411, 9.574], [6.899, 5.094, 12.964], [8.75, 1.614, 15.475], [0.192, 9.355, 11.979], [8.33, 4.993, 8.116], [7.31, 4.896, 9.38], [0.223, 1.925, 9.586], [4.61, 8.496, 10.224], [8.263, 9.35, 10.799], [9.927, 3.096, 10.357], [10.016, 8.405, 8.004], [2.273, 7.023, 7.234], [2.165, 5.665, 6.336], [7.791, 5.11, 11.65], [5.89, 4.426, 8.7], [10.462, 2.546, 6.413], [2.137, 4.033, 8.405], [7.879, 7.685, 6.19], [3.482, 6.192, 11.774], [8.198, 4.75, 6.5], [9.816, 9.944, 7.504], [5.176, 10.099, 6.862], [4.969, 8.501, 7.084], [7.59, 0.715, 6.395], [3.75, 3.82, 13.608], [2.227, 7.123, 12.178], [8.616, 7.689, 7.628], [7.504, 3.85, 10.634], [10.5, 4.322, 11.232], [9.843, 9.545, 10.635], [2.608, 6.528, 8.759], [9.362, 5.094, 12.076], [9.007, 10.452, 6.178], [1.104, 3.677, 12.237], [3.181, 5.006, 10.701], [7.022, 10.305, 10.396], [3.56, 2.813, 12.33], [3.49, 7.952, 6.639], [8.746, 9.496, 16.814], [7.45, 6.183, 10.414], [10.122, 0.505, 9.987], [3.89, 5.343, 13.096], [8.546, 9.016, 5.427], [9.827, 8.317, 16.785], [6.987, 0.029, 8.779], [0.841, 7.789, 7.283], [8.214, 6.169, 5.657], [1.482, 3.083, 6.052], [5.202, 7.02, 14.773], [3.565, 10.154, 15.017], [6.249, 7.796, 6.346], [5.566, 3.624, 7.301], [2.13, 5.204, 9.51], [2.29, 2.182, 16.884], [1.739, 1.962, 10.328], [2.477, 4.132, 6.82], [10.492, 2.224, 7.996], [7.825, 6.921, 18.701], [5.687, 9.512, 10.839], [3.159, 9.207, 10.455], [10.283, 2.134, 15.48], [5.664, 2.043, 7.614], [4.088, 3.887, 6.673], [4.992, 8.235, 8.672], [2.02, 2.354, 11.895], [6.736, 4.058, 6.253], [0.671, 5.352, 10.179], [9.41, 3.754, 6.07], [4.107, 0.059, 22.287], [1.994, 1.858, 18.83], [2.695, 5.315, 22.772], [3.127, 3.651, 18.715], [5.431, 8.744, 20.436], [9.316, 1.817, 24.251], [9.317, 8.813, 24.252], [2.971, 5.282, 20.66], [1.58, 0.066, 22.486], [6.831, 3.567, 22.487], [1.258, 8.816, 24.298], [6.646, 5.265, 18.235], [10.611, 0.065, 23.879], [7.974, 3.804, 18.822], [6.045, 0.106, 18.767], [2.696, 8.815, 22.772], [5.61, 1.94, 20.417], [9.316, 5.317, 24.254], [8.218, 5.34, 20.746], [9.416, 3.743, 20.211], [8.525, 1.737, 20.384], [8.647, 10.097, 18.35], [8.108, 8.801, 20.59], [5.542, 3.266, 18.145], [4.182, 7.074, 20.154], [9.481, -0.166, 20.201], [9.359, 7.06, 22.294], [4.066, 8.813, 24.245], [9.359, 0.061, 22.295], [1.257, 1.816, 24.299], [6.396, 8.656, 14.919], [7.201, 8.935, 16.774], [1.61, 5.167, 18.927], [6.832, 0.068, 22.486], [4.106, 3.563, 22.288], [1.578, 3.565, 22.484], [5.359, 7.065, 23.873], [10.354, 6.097, 18.198], [7.947, 8.816, 22.779], [2.694, 1.816, 22.771], [5.241, 7.421, 18.274], [6.505, 1.816, 24.3], [10.75, 5.383, 20.503], [7.982, 2.141, 14.171], [0.533, 3.291, 19.076], [5.358, 0.064, 23.872], [10.611, 3.565, 23.878], [1.639, 1.603, 14.991], [3.0, 1.881, 20.645], [1.581, 7.065, 22.485], [6.832, 7.067, 22.488], [4.468, 3.592, 20.218], [5.359, 3.565, 23.872], [6.506, 5.315, 24.3], [0.61, 0.502, 19.303], [6.77, 8.713, 18.901], [5.005, 3.771, 14.687], [7.946, 1.817, 22.778], [4.064, 1.814, 24.242], [4.066, 5.317, 24.243], [1.259, 5.314, 24.298], [10.611, 7.065, 23.878], [3.494, 9.387, 13.583], [9.421, 6.875, 20.041], [4.108, 7.061, 22.287], [2.675, 6.957, 18.779], [2.917, 8.868, 20.572], [9.356, 3.564, 22.295], [7.946, 5.316, 22.78], [6.506, 8.818, 24.3], [4.523, 0.142, 20.205], [5.455, 5.364, 19.958], [2.002, 10.194, 15.571], [7.787, 7.143, 14.808], [1.656, 1.16, 12.931], [3.272, 0.219, 18.656], [2.404, 5.154, 16.856], [6.45, 5.456, 14.846], [9.603, 6.325, 16.09], [2.154, 9.104, 12.14], [6.274, 1.518, 13.073], [3.689, 3.67, 16.554], [7.012, 1.939, 18.606], [3.818, 7.1, 16.557], [4.637, 9.314, 15.926], [8.938, -0.037, 15.556], [10.599, 8.565, 20.087], [7.878, 1.892, 16.833], [1.708, 9.035, 18.715], [5.134, 5.339, 16.753], [4.64, 7.134, 11.138], [6.578, 10.06, 13.677], [7.746, 5.182, 16.459], [2.54, 3.526, 14.671]]}, "run_times": ["melt and quench of 2 cells with the learned potential PET-MAD, 64 runs (166 atoms): 2,964 to 5,564 s each on 4 vCPUs (AMD EPYC).", "r²SCAN relaxation, 128 runs (166 atoms): 110 to 725 s each on 16 vCPUs (AMD EPYC, Intel Xeon).", "HSE06 single point, 4 runs (166 atoms): 494 to 808 s each on 16 vCPUs (AMD EPYC, Intel Xeon)."]}